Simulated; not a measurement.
{"formula": "K2P3", "space_group": "Fddd", "property": "large polarons", "method": {"name": "r²SCAN+rVV10, by Fröhlich's model and Feynman's solution of it, from the band masses, the Born charges and the vibrations at Γ, with the response to a field in r²SCAN", "program": "dft", "known_error": "In our tests on six simple semiconductors and halides, the electrons' coupling lay within 20% of the value that follows from measurements in five (listed by Devreese, arXiv:cond-mat/0004497) and was half of it in CuCl (whose measured phonon we took from memory), and holes, edges of d or f bands and compounds of Pb, Bi or Po weren't tested."}, "notes": ["Masses are in electron masses, at the polar phonons' energy from each band edge, and α is the Fröhlich coupling. The model leaves out short-range forces, which can trap a carrier whatever its α.", "Here k is in the reciprocal vectors of the cell that is given.", "The remaining notes are on the crystal's structure and ground state.", "The gap in r²SCAN+rVV10 is typically 20 to 30% too narrow, by our tests."], "caution": "Some of these results are doubtful; see the notes after them.", "values": {"electron_frohlich_coupling": 1.95, "electron_polaron_binding_meV": 42, "electron_polaron_mass_m_e": 1.2, "hole_frohlich_coupling": 2.87, "hole_polaron_binding_meV": 62, "hole_polaron_mass_m_e": 3.7, "mean_longitudinal_polar_phonon_meV": 21}, "structure": {"origin_choice": 2, "cell": {"a": 8.242, "b": 14.646, "c": 18.573}, "sites": [["K", "16g", 0.125, 0.125, 0.2508], ["K", "16g", 0.125, 0.125, 0.4891], ["P", "16f", 0.125, 0.4782, 0.125], ["P", "32h", 0.1021, 0.3014, 0.8769]], "relaxed_in": "r²SCAN+rVV10", "starting_structure": "a calculated one from the Materials Project"}, "ground_state": {"method": "r²SCAN+rVV10", "program": "dft", "energy_above_hull_meV_per_atom": 0, "magnetic_order": "none"}, "notes_on_the_results": {"notes": ["ε∞ is 4.61 and ε₀ is 7.39, and 1/ε∞ − 1/ε₀, as a mean over directions, is 0.0821. The longitudinal polar modes that screen most lie between 14 and 26 meV.", "Electrons, at a point near k = (0, 0, 0.47): the conductivity mass is 0.77, and α uses ⟨√m⟩² = 0.84. Summed over the polar modes, α is 1.95, and with a mean phonon of 21 meV the length √(ħ/2mω) is 14.6 Å. The polaron is bound by 42.4 meV, and its mass is 1.2. With the band's anisotropy, the coupling adds to the polaron's mass, to first order, as α = 2.35 would in a round band. By direction and band, the masses run from about 0.36 to 2.1 or more, so one mass stands for them only roughly.", "Holes, at a point near k = (0, 0, 0.55): the conductivity mass is 2.0, and α uses ⟨√m⟩² = 1.8. Summed over the polar modes, α is 2.87, and with a mean phonon of 21 meV the length √(ħ/2mω) is 10.0 Å. The polaron is bound by 62.2 meV, and its mass is 3.7.", "Each band within 0.12 eV of an edge is calculated out to 0.4 Å⁻¹ from it, and interpolated smoothly between the calculated directions. The conductivity mass is from the carriers' mean squared speed in those bands, by Boltzmann's weights. Their kT is set to two fifths of the phonons' energy, so that a parabolic band's current would be carried at that energy.", "For the coupling and the range of masses, a band is taken as a parabola in each direction, which understates α and the polaron's mass where it flattens further out. Where it doesn't reach the phonons' energy, the parabola is fitted where it comes nearest to that, and is rough. In the coupling, a split-off band counts by its Boltzmann factor at 300 K, or is left out if it's over 0.04 eV away and flat in some direction. A polaron's mass is the conductivity mass times the factor that Feynman's whole solution gives for the ellipsoid that best fits its band.", "With so narrow a calculated gap, ε∞ and a light band's mass can be far off, and the polarons' values with them."]}, "run_times": {"this_property": ["r²SCAN+rVV10 finite-difference Γ-point phonons with their ground state (20 atoms, 45 k-points): 2.4 min on 16 vCPUs (Intel Xeon).", "r²SCAN DFPT permittivity and Born charges with their ground state (20 atoms, 45 k-points, further k-points of its own for the field's response): 31 s on 16 vCPUs (Intel Xeon).", "r²SCAN+rVV10 single point with band energies, 2 runs (20 atoms, 3×3×3 k-mesh, bands at 105 k-points): 15 to 20 s each on 16 vCPUs (Intel Xeon).", "Together these used 57 vCPU-minutes."]}}